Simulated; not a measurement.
{"material": "amorphous SiO₂/largely crystalline HfO₂ with an oxide layer of 50% Dy and 50% Sr", "family": "dipole layers between amorphous silica and largely crystalline hafnia", "design": {"dopant": "Dy", "codopant": "Sr", "share": 50}, "added_cations_1e14_per_cm2": {"Dy": 3.63, "Sr": 3.63}, "method": "Learned potentials made this structure. NEP89 quenched the two films, and PET-MAD relaxed them, and then, with every mass set to 25 u, melted the middle of the stack at 5000 K, held it at 3200 K for 4.5 ps, cooled it to 1400 K in 9 ps and then to 100 K, and relaxed it. r²SCAN in our DFT code at 500 eV (PAW, Γ point, dipole correction) then relaxed it for up to 12 steps, towards 0.12 eV/Å. Atoms tagged 0 stayed where the potentials put them, and those tagged 2 moved as one body. The undoped stacks' and crystalline oxides' values were calculated beforehand in our DFT code, with the same PAW files. A threshold shift is the vacuum step of a blank, which is the same stack with a layer of HfO₂, less this stack's. The learned potential is poor for open 4f shells, so it melted Y in place of Dy, and only the DFT relaxation tells the two apart. There Dy is trivalent, with its 4f electrons held in the core, so their levels are left out of the gap.", "check_against_measurements": "This method missed its check: for six elements, differences between mean shifts were 0.32 V off, where 0.25 was allowed and predicting no change gives 0.44. That supports a large change's direction, and not its size. The other quantities are unchecked. Measured with Dy alone, in other stacks: about −0.25 V from a 1 nm cap, of which an unknown share reached the interface (Van Elshocht et al., Journal of Vacuum Science and Technology B 27, 209, 2009). Measured with Sr alone, in other stacks: the most negative of five caps of unknown dose (Kirsch et al., Applied Physics Letters, 2008), whose shifts were 0.25 to 0.6 V in size (Sivasubramani et al., VLSI Symposium 2007).", "limits": "There is no silicon channel, gate metal or fixed charge, and the layer was put at the interface by hand. The potentials have no explicit long-range electrostatics. PET-MAD's energies favour large dipoles more than r²SCAN's do, so it probably exaggerates differences between layers. The slab's free faces can set its gap. The melt's height is fixed by an assumed volume for each oxide, which the added thickness mostly repeats.", "note": "This is one small glass. Its step scatters from glass to glass by 0.6 to 1.2 V, depending on the layer, so only the mean of many is a prediction. A state's shares are as our DFT code divides it among the atoms, and another division would give other shares.", "caution": "Some of these results are doubtful; see the notes after them.", "zero_of_the_shifts": "The blank only adds HfO₂ to HfO₂, which should shift nothing, yet its vacuum step lies 0.26 ± 0.05 V from that of the stack with no layer, for an unknown cause. So the zero of these shifts is unsure by about that much, and those from the blank were mostly more negative than the measured ones.", "threshold_shift_of_all_cells_V": {"mean": -0.905, "standard_error": 0.085, "cells": 127, "mean_from_the_stack_with_no_layer": -0.65}, "r2SCAN": {"vacuum_step_hafnia_less_silica_eV": -1.418, "slab_gap_eV": 4.142, "highest_filled_state_shares": {"O": 0.95, "Si": 0.05, "Hf": 0.0, "Dy": 0.0, "Sr": 0.0}, "lowest_empty_state_shares": {"O": 0.55, "Si": 0.04, "Hf": 0.29, "Dy": 0.05, "Sr": 0.07}, "threshold_shift_V": -0.01, "largest_force_left_eV_per_angstrom": 0.102, "dopants": {"Dy": {"effective_coordination_number": 5.79, "oxygen_bond_angstrom": 2.275, "share_of_its_oxygens_on_Si": 0.22, "share_of_its_oxygens_on_Hf": 0.78}, "Sr": {"effective_coordination_number": 5.22, "oxygen_bond_angstrom": 2.536, "share_of_its_oxygens_on_Si": 0.48, "share_of_its_oxygens_on_Hf": 0.62}}, "Si_O_Si_bridges": 45, "oxygens_on_one_Si": 7, "O_O_bonds": 0}, "structure_from_the_learned_potentials": {"cell_angstrom": [10.5, 10.5, 29.0], "elements": "O Si Si Si O O O Si O O O Si Si O Si O Si Si Si O Si O O Si O O O Si Si O O O O O Si O O Si O O Si O O O O Si O O Si O O O O Si O Si O O O Si Si O O Si O O O O O O O O O O O O O O O Hf O O O Hf O O O Hf O O Hf O Hf O O O O Hf O O O Hf O O Hf O O Hf Hf Hf O O O Hf O Hf O O O O O Hf Hf Hf Hf O O O Hf Hf O O Hf O O O Hf Hf Hf O Hf O O O O Dy O Sr Dy O Sr O Sr O Dy Sr O O O O Dy O", "tags": "001111000001101110010001101001100011101001111100110101001111100011011110122121111112121212212111211222211221211221212212121221111222122211212221111111111111111111", "positions_angstrom": [[3.377, 3.662, 5.822], [4.443, 4.417, 6.806], [6.964, 6.346, 9.015], [3.659, 0.536, 12.513], [0.722, 5.896, 12.066], [2.211, 10.333, 12.826], [4.053, 10.207, 8.271], [3.452, 9.07, 7.268], [10.32, 10.194, 5.636], [0.429, 7.787, 6.919], [9.6, 4.135, 7.134], [3.997, 7.193, 11.059], [4.727, 10.025, 9.764], [0.727, 4.237, 5.178], [6.711, 3.115, 11.773], [4.075, 0.455, 10.929], [0.902, 7.35, 11.342], [1.226, 7.245, 8.267], [0.24, 4.218, 8.252], [2.895, 4.628, 12.944], [5.361, 7.169, 6.75], [0.87, 9.965, 8.091], [9.397, 2.346, 5.145], [8.398, 8.092, 11.386], [0.567, 1.312, 10.045], [4.699, 8.564, 6.364], [9.434, 2.442, 12.022], [9.644, 3.925, 5.547], [10.428, 0.563, 8.766], [3.616, 2.158, 12.839], [8.932, 0.141, 9.336], [4.219, 6.012, 6.683], [7.773, 5.666, 7.778], [6.551, 6.678, 5.758], [2.833, 3.3, 11.943], [5.273, 3.491, 11.116], [10.295, 3.766, 9.748], [0.819, 9.331, 6.59], [7.271, 1.853, 10.816], [2.749, 7.837, 8.106], [1.814, 3.294, 6.025], [7.957, 7.241, 10.036], [6.741, 2.695, 13.322], [4.593, 10.278, 13.592], [8.553, 6.377, 15.906], [1.505, 5.364, 13.421], [6.019, 4.172, 6.413], [0.948, 5.666, 8.364], [7.626, 0.343, 10.301], [6.288, 10.354, 9.532], [9.992, 1.498, 7.512], [10.028, 8.158, 11.829], [1.41, 1.772, 5.615], [4.498, 4.429, 9.882], [2.364, 9.515, 6.14], [7.235, 5.285, 6.268], [1.866, 6.679, 14.359], [3.065, 3.622, 10.424], [0.799, 7.67, 9.778], [0.057, 2.645, 10.908], [6.543, 6.1, 12.68], [4.112, 3.984, 8.331], [5.928, 7.349, 8.278], [10.37, 1.303, 5.931], [6.054, 5.21, 9.663], [1.301, 2.781, 11.983], [1.483, 3.366, 7.623], [7.935, 9.663, 11.441], [4.561, 8.516, 10.358], [0.514, 4.422, 14.277], [3.726, 5.929, 10.163], [8.346, 4.826, 5.152], [5.177, 6.457, 20.213], [3.315, 5.304, 22.038], [10.313, 0.053, 22.034], [8.559, 1.606, 20.142], [6.813, 7.831, 21.847], [3.339, 4.283, 19.447], [7.041, 4.124, 19.133], [3.254, 7.985, 19.691], [3.319, 6.582, 18.271], [5.028, 2.921, 18.25], [5.003, 1.302, 20.197], [10.314, 3.83, 23.423], [1.562, 8.996, 19.134], [8.562, 2.536, 23.795], [5.306, 5.279, 16.63], [1.564, 1.166, 22.317], [3.037, 0.744, 17.841], [5.063, 7.788, 23.803], [3.315, 3.828, 23.42], [6.772, 6.581, 18.119], [5.066, 1.165, 22.317], [4.736, 7.794, 15.519], [1.498, 6.642, 20.236], [9.976, 9.45, 16.36], [3.312, 2.577, 21.834], [8.494, 10.117, 17.614], [10.294, 4.323, 19.427], [1.568, 4.976, 23.854], [3.314, 0.05, 22.031], [8.564, 6.422, 22.334], [1.563, 2.536, 23.788], [1.027, 1.442, 15.63], [1.6, 5.117, 18.841], [8.564, 10.232, 23.851], [10.315, 5.306, 22.042], [6.77, 7.798, 19.731], [10.313, 9.085, 23.43], [1.308, 0.044, 17.044], [6.391, 5.72, 14.255], [5.064, 2.535, 23.789], [10.306, 2.581, 21.836], [1.004, 3.436, 16.144], [5.064, 4.975, 23.853], [10.287, 8.043, 19.768], [10.305, 7.832, 21.848], [8.561, 7.789, 23.809], [10.169, 6.995, 18.149], [6.813, 2.579, 21.835], [9.524, 3.726, 16.58], [8.563, 1.169, 22.32], [6.682, 2.159, 19.451], [5.066, 6.417, 22.331], [6.815, 3.828, 23.422], [7.047, 0.97, 17.84], [7.158, 8.858, 16.703], [10.204, 0.782, 18.171], [6.575, 6.948, 16.05], [3.314, 9.084, 23.426], [6.816, 5.304, 22.039], [1.565, 10.231, 23.848], [10.413, 2.292, 19.599], [5.063, 10.231, 23.849], [1.561, 7.789, 23.801], [8.566, 4.977, 23.855], [5.212, 4.963, 18.638], [3.34, 2.186, 19.285], [6.814, 9.083, 23.429], [1.512, 3.029, 18.15], [1.564, 6.418, 22.331], [6.815, 0.051, 22.034], [3.312, 7.829, 21.846], [8.552, 6.714, 20.222], [2.076, 8.979, 15.962], [0.044, 7.351, 16.034], [5.022, 8.874, 19.235], [4.934, 3.403, 14.712], [3.186, 8.67, 14.063], [1.595, 1.443, 20.233], [5.015, 10.002, 17.036], [2.905, 3.996, 15.698], [8.6, 4.183, 14.187], [7.663, 7.296, 12.605], [3.285, 6.093, 16.129], [0.142, 0.787, 13.369], [5.081, 6.753, 12.232], [1.234, 5.522, 16.911], [7.275, 4.775, 11.994], [2.521, 7.687, 11.792], [8.737, 5.214, 18.086], [8.501, 9.114, 19.33]]}, "structure_after_r2SCAN": {"cell_angstrom": [10.5, 10.5, 29.0], "elements": "O Si Si Si O O O Si O O O Si Si O Si O Si Si Si O Si O O Si O O O Si Si O O O O O Si O O Si O O Si O O O O Si O O Si O O O O Si O Si O O O Si Si O O Si O O O O O O O O O O O O O O O Hf O O O Hf O O O Hf O O Hf O Hf O O O O Hf O O O Hf O O Hf O O Hf Hf Hf O O O Hf O Hf O O O O O Hf Hf Hf Hf O O O Hf Hf O O Hf O O O Hf Hf Hf O Hf O O O O Dy O Sr Dy O Sr O Sr O Dy Sr O O O O Dy O", "tags": "001111000001101110010001101001100011101001111100110101001111100011011110122121111112121212212111211222211221211221212212121221111222122211212221111111111111111111", "positions_angstrom": [[3.377, 3.662, 5.822], [4.443, 4.417, 6.806], [6.95, 6.335, 9.004], [3.613, 0.476, 12.509], [0.572, 5.773, 11.763], [2.201, 10.176, 12.586], [4.053, 10.207, 8.271], [3.452, 9.07, 7.268], [10.32, 10.194, 5.636], [0.429, 7.787, 6.919], [9.6, 4.135, 7.134], [3.936, 7.114, 10.95], [4.745, 9.971, 9.751], [0.727, 4.237, 5.178], [6.584, 2.976, 11.685], [4.252, 0.392, 10.998], [0.839, 7.287, 11.238], [1.226, 7.245, 8.267], [0.24, 4.218, 8.252], [2.752, 4.622, 12.868], [5.361, 7.169, 6.75], [0.87, 9.965, 8.091], [9.397, 2.346, 5.145], [8.38, 8.02, 11.343], [0.59, 1.276, 10.047], [4.699, 8.564, 6.364], [9.359, 2.235, 11.924], [9.644, 3.925, 5.547], [10.428, 0.563, 8.766], [3.518, 2.094, 12.778], [8.948, 0.104, 9.341], [4.219, 6.012, 6.683], [7.773, 5.666, 7.778], [6.551, 6.678, 5.758], [2.755, 3.255, 11.914], [5.195, 3.409, 10.992], [10.248, 3.715, 9.719], [0.819, 9.331, 6.59], [7.18, 1.752, 10.727], [2.749, 7.837, 8.106], [1.814, 3.294, 6.025], [7.998, 7.232, 9.959], [6.52, 2.503, 13.215], [4.401, 10.337, 13.8], [8.381, 5.985, 15.691], [1.256, 5.237, 13.152], [6.019, 4.172, 6.413], [0.948, 5.666, 8.364], [7.616, 0.26, 10.263], [6.324, 10.17, 9.494], [9.992, 1.498, 7.512], [10.011, 8.115, 11.838], [1.41, 1.772, 5.615], [4.42, 4.404, 9.865], [2.364, 9.515, 6.14], [7.235, 5.285, 6.268], [1.59, 6.552, 14.095], [2.983, 3.597, 10.398], [0.707, 7.739, 9.718], [0.006, 2.598, 10.881], [6.498, 5.919, 12.466], [4.112, 3.984, 8.331], [5.928, 7.349, 8.278], [10.37, 1.303, 5.931], [6.002, 5.272, 9.716], [1.206, 2.8, 11.969], [1.483, 3.366, 7.623], [7.962, 9.608, 11.446], [4.469, 8.472, 10.316], [0.276, 4.316, 14.029], [3.614, 5.888, 10.03], [8.346, 4.826, 5.152], [4.913, 6.087, 19.79], [3.09, 4.884, 21.595], [10.088, -0.367, 21.592], [8.32, 1.184, 19.695], [6.588, 7.411, 21.404], [3.112, 3.887, 19.017], [6.788, 3.722, 18.748], [3.095, 7.52, 19.232], [3.167, 6.148, 17.77], [4.8, 2.516, 17.777], [4.782, 0.909, 19.752], [10.089, 3.41, 22.98], [1.373, 8.577, 18.709], [8.337, 2.116, 23.352], [5.156, 4.817, 16.228], [1.339, 0.746, 21.874], [2.849, 0.413, 17.408], [4.838, 7.368, 23.36], [3.09, 3.408, 22.977], [6.526, 6.17, 17.77], [4.84, 0.745, 21.874], [4.545, 7.417, 15.187], [1.338, 6.236, 19.812], [9.795, 9.007, 16.044], [3.087, 2.157, 21.391], [8.298, 9.759, 17.215], [10.1, 3.935, 19.054], [1.343, 4.556, 23.411], [3.089, -0.37, 21.588], [8.339, 6.002, 21.892], [1.338, 2.116, 23.345], [0.746, 1.055, 15.22], [1.368, 4.742, 18.386], [8.339, 9.813, 23.408], [10.09, 4.886, 21.599], [6.572, 7.433, 19.313], [10.088, 8.665, 22.987], [1.096, -0.294, 16.675], [6.326, 5.512, 14.003], [4.839, 2.115, 23.346], [10.081, 2.161, 21.393], [0.814, 3.036, 15.74], [4.839, 4.555, 23.41], [10.127, 7.639, 19.343], [10.08, 7.412, 21.405], [8.336, 7.37, 23.366], [10.115, 6.456, 17.814], [6.588, 2.159, 21.392], [9.35, 3.318, 16.313], [8.338, 0.749, 21.877], [6.456, 1.763, 19.011], [4.841, 5.997, 21.888], [6.59, 3.408, 22.98], [6.823, 0.626, 17.35], [6.953, 8.486, 16.348], [9.968, 0.41, 17.77], [6.385, 6.596, 15.74], [3.089, 8.664, 22.983], [6.591, 4.884, 21.596], [1.34, 9.811, 23.405], [10.183, 1.916, 19.175], [4.838, 9.811, 23.406], [1.336, 7.369, 23.358], [8.341, 4.557, 23.412], [4.967, 4.578, 18.224], [3.108, 1.808, 18.882], [6.589, 8.663, 22.986], [1.281, 2.64, 17.734], [1.339, 5.998, 21.888], [6.59, -0.369, 21.592], [3.087, 7.409, 21.403], [8.33, 6.299, 19.781], [1.949, 8.732, 15.638], [-0.129, 6.908, 15.696], [4.826, 8.477, 18.795], [4.857, 2.426, 15.008], [3.06, 8.45, 13.856], [1.364, 1.04, 19.79], [4.789, 9.632, 16.597], [2.771, 3.407, 15.371], [8.386, 3.886, 14.072], [7.613, 7.144, 12.472], [3.165, 5.534, 15.579], [-0.063, 0.306, 12.947], [5.042, 6.636, 12.072], [1.147, 5.1, 16.442], [7.26, 4.568, 11.849], [2.449, 7.553, 11.696], [8.506, 4.836, 17.78], [8.322, 8.693, 18.896]]}, "notes_on_the_results": {"known_limit": "Where our DFT code holds a lanthanide's 4f shell in the core, it uses pslibrary's PAW files with an added f projector. That projector was set by agreement with VASP, so a repeat in VASP isn't wholly independent. "}, "run_times": ["melt and quench of 2 cells with the learned potential PET-MAD, 64 runs (162 atoms): 2,756 to 5,917 s each on 4 vCPUs (AMD EPYC, Intel Xeon).", "r²SCAN relaxation in our DFT code, 128 runs (162 atoms): 117 to 657 s each on 16 vCPUs (AMD EPYC, Intel Xeon).", "HSE06 single point in our DFT code, 3 runs (162 atoms): 577 to 1,061 s each on 16 vCPUs (AMD EPYC, Intel Xeon)."]}